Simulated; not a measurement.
{"formula": "Hf2NiCu3Ga2", "space_group": "P3m1", "property": "relaxed structure and formation energy", "method": {"name": "r²SCAN", "program": "dft", "known_error": "On alloys and other crystals with few anions or none in our tests, it missed measured formation enthalpies by 0.05 eV per atom and volumes by 1.5% on average. Its competing phases and elements may have used any of our builds. Put on one zero, their energies agreed within 0.13 meV per atom in nine of ten, but about one magnetic run in fifty ended in another state."}, "notes": ["A learned potential took the relaxation's first steps, and DFT finished it. No distortion of lower symmetry was looked for, except any that an order of spins or orbitals brings, so the crystal may be unstable against one.", "The values with spin–orbit coupling rest on a further run, with no atom moved. All the others leave it out.", "The hull is built from a list of measured and predicted phases of these elements, in the same method. Most of those were relaxed by a learned potential and then loosely by DFT, which in a few left the potential's cell as it was.", "In our tests the cohesive energies of 22 transition metals missed by 0.4 eV per atom on average, and a compound carries its elements' errors in proportion.", "The states at the Fermi level are averaged over about 0.1 eV.", "A label such as Hf1 counts that element's sites, in the structure's order.", "Our list of phases has no other structure of this formula, so none was compared."], "values": {"formation_energy_eV_per_atom": -0.398, "energy_above_hull_meV_per_atom": 29, "cohesive_energy_eV_per_atom": 4.74, "band_gap_eV": 0.0, "states_at_fermi_level_per_eV_per_atom": 0.4, "unenhanced_sommerfeld_coefficient_mJ_per_K2_per_mol_of_atoms": 0.93, "density_g_per_cm3": 10.56, "volume_Å3_per_atom": 14.66, "magnetic_order": "none", "formation_energy_with_spin_orbit_eV_per_atom": -0.397, "band_gap_with_spin_orbit_eV": 0.0, "states_at_fermi_level_with_spin_orbit_per_eV_per_atom": 0.4, "dimensions_of_bonding": 3, "is_polar": true, "nearest_neighbours_Å": {"Ni–Ga": 2.45, "Cu–Ga": 2.48, "Hf–Ni": 2.62, "Hf–Cu": 2.64}, "neighbours": {"Hf1": "1 Ni at 2.62 Å, 7 Cu (3 at 2.70, 3 at 2.71 and 1 at 2.72 Å) and 6 Ga (3 at 3.07 and 3 at 3.15 Å)", "Hf2": "5 Cu (1 at 2.64, 3 at 2.71 and 1 at 2.74 Å), 3 Ni at 2.72 Å and 6 Ga (3 at 3.03 and 3 at 3.16 Å)", "Ni": "3 Ga at 2.45 Å, 4 Cu (1 at 2.59 and 3 at 2.74 Å) and 4 Hf (1 at 2.62 and 3 at 2.72 Å)", "Cu1": "3 Ga at 2.51 Å, 1 Ni at 2.59 Å, 4 Hf (3 at 2.71 and 1 at 2.72 Å) and 3 Cu at 2.79 Å", "Cu2": "3 Ga at 2.51 Å, 1 Cu at 2.55 Å, 4 Hf (1 at 2.64 and 3 at 2.71 Å) and 3 Ni at 2.74 Å", "Cu3": "3 Ga at 2.48 Å, 4 Cu (1 at 2.55 and 3 at 2.79 Å) and 4 Hf (3 at 2.70 and 1 at 2.74 Å)", "Ga1": "3 Ni at 2.45 Å, 3 Cu at 2.51 Å and 6 Hf (3 at 3.03 and 3 at 3.15 Å)", "Ga2": "6 Cu (3 at 2.48 and 3 at 2.51 Å) and 6 Hf (3 at 3.07 and 3 at 3.16 Å)"}, "shortest_distances_of_other_pairs_Å": {"Ga–Ga": 3.94}, "lowest_mixture_of_other_formulas": [{"formula": "HfCuGa", "space_group": "P6_3mc", "share_of_atoms": 0.375, "formation_energy_eV_per_atom": -0.467, "structure_is_from": "Alexandria"}, {"formula": "HfNiGa", "space_group": "P-62m", "share_of_atoms": 0.375, "formation_energy_eV_per_atom": -0.672, "structure_is_from": "the Materials Project"}, {"formula": "Cu", "share_of_atoms": 0.25}], "energy_above_that_mixture_meV_per_atom": 29}, "structure": {"cell": {"a": 4.132, "c": 7.934}, "sites": [["Hf", "1a", 0, 0, 0], ["Hf", "1b", "1/3", "2/3", 0.4941], ["Ni", "1a", 0, 0, 0.3302], ["Cu", "1a", 0, 0, 0.657], ["Cu", "1b", "1/3", "2/3", 0.1609], ["Cu", "1b", "1/3", "2/3", 0.8398], ["Ga", "1c", "2/3", "1/3", 0.2594], ["Ga", "1c", "2/3", "1/3", 0.7562]], "relaxed_in": "r²SCAN", "before_relaxation": {"source": "a calculated one from the Open Quantum Materials Database", "space_group": "P3m1", "cell": {"a": 4.172, "c": 7.959}, "sites": [["Hf", "1a", 0, 0, 0], ["Hf", "1b", "1/3", "2/3", 0.4932], ["Ni", "1a", 0, 0, 0.3311], ["Cu", "1a", 0, 0, 0.6561], ["Cu", "1b", "1/3", "2/3", 0.159], ["Cu", "1b", "1/3", "2/3", 0.8395], ["Ga", "1c", "2/3", "1/3", 0.2565], ["Ga", "1c", "2/3", "1/3", 0.7536]]}}, "notes_on_the_results": {"notes": ["The formation energy is relative to hcp Hf, ferromagnetic fcc Ni, fcc Cu and α-Ga.", "No lower state came from starting with parallel or opposed spins."]}, "run_times": {"relaxation_and_ground_state": ["The learned potential PET-OMat, first guess at the structure, which DFT may not use (8 atoms): 11 s on 4 vCPUs (AMD EPYC).", "r²SCAN single point, 9 runs (8 atoms): from 11 s (375 k-points, light settings) to 21 s (972 k-points) on 4 vCPUs (AMD EPYC), summing to 2.4 min.", "r²SCAN single point, 3 runs (16 atoms, spin-polarised, light settings): from 18 s (225 k-points) to 35 s (288 k-points) on 16 vCPUs, summing to 86 s.", "r²SCAN relaxation (8 atoms, 405 k-points, 5 steps): 11 s on 16 vCPUs (AMD EPYC).", "r²SCAN single point with band energies (8 atoms, 450 k-points, bands at 202 k-points): 12 s on 16 vCPUs (AMD EPYC).", "r²SCAN single point with density of states (8 atoms, 196 k-points, 1,568-point k-mesh for the density of states): 22 s on 4 vCPUs (AMD EPYC).", "r²SCAN+SOC single point with density of states (8 atoms, 196 k-points, 1,568-point k-mesh for the density of states): 23 s on 16 vCPUs (AMD EPYC).", "Together these used 47 vCPU-minutes."]}}